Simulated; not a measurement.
{"formula": "CaLaMg10", "space_group": "Pmmm", "property": "Bader charges", "method": {"name": "r²SCAN, with Bader's analysis of the density", "program": "our DFT code", "known_error": "In our tests on over 100 crystals, our DFT code's and VASP's mean charges of an element differed by 0.01 e in the median, and by about 0.3 e at most, in perchlorates, where our DFT code's match a calculation with all the electrons."}, "notes": ["A Bader charge is not an oxidation state: in a salt it's usually smaller, and in an alloy it also counts how the atoms share the space.", "Our own script averages the atoms' charges, and gives any maximum of the density on a bond between two like atoms of a non-metal or metalloid to those atoms.", "Electrons between the atoms, as in an electride, count as an atom's unless the density has a maximum there."], "caution": "Some of these results are doubtful; see the notes after them.", "structure": {"cell": {"a": 4.972, "b": 6.05, "c": 10.554}, "sites": [["Ca", "1a", 0, 0, 0], ["La", "1g", 0, 0.5, 0.5], ["Mg", "1d", 0.5, 0, 0.5], ["Mg", "1f", 0.5, 0.5, 0], ["Mg", "2q", 0, 0, 0.33], ["Mg", "2r", 0, 0.5, 0.1654], ["Mg", "4v", 0.5, 0.2538, 0.2546]], "relaxed_in": "r²SCAN", "starting_structure": "a calculated one from the Alexandria database"}, "values": {"mean_charges_e": {"Ca": 1.32, "La": 1.11, "Mg": null}, "mean_basin_volumes_Å3": {"Ca": 18.8, "La": 31.4, "Mg": 18.9}, "electrons_outside_the_atoms_per_formula_unit": null}, "ground_state": {"method": "r²SCAN", "program": "our DFT code", "energy_above_hull_meV_per_atom": 50, "magnetic_order": "none"}, "notes_on_the_results": {"notes": ["The density has maxima away from the nuclei, whose 7.40 electrons per formula unit belong to no atom.", "Some are so faint that a small change of the density could remove them. Mg has +0.50 e with them and about +0.16 without, so its charge is not settled.", "The basins leave out 25% of the cell, where the density is under 0.001 electrons per bohr³ or belongs to no atom."]}, "run_times": {"this_property": ["Our DFT code, r²SCAN single point with Bader charges (12 atoms, 280 k-points): 24 s on 16 vCPUs (AMD EPYC)."]}}